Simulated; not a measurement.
{"material": "amorphous SiO₂/largely crystalline HfO₂ with an oxide layer of Al, at 3.6×10¹⁴ cations/cm²", "family": "thinner and thicker dipole layers between amorphous silica and largely crystalline hafnia", "design": {"dopant": "Al", "codopant": null, "share": 50, "cations": 4}, "added_cations_1e14_per_cm2": {"Al": 3.63}, "method": "Learned potentials made this structure. NEP89 quenched the two films, and PET-MAD relaxed them, and then, with every mass set to 25 u, melted the middle of the stack at 5000 K, held it at 3200 K for 4.5 ps, cooled it to 1400 K in 9 ps and then to 100 K, and relaxed it. r²SCAN at 500 eV (PAW, Γ point, dipole correction) then relaxed it for up to 12 steps, towards 0.12 eV/Å. Atoms tagged 0 stayed where the potentials put them, and those tagged 2 moved as one body. The undoped stacks' and crystalline oxides' values were calculated beforehand in the DFT code, with the same PAW files. A threshold shift is the vacuum step of a blank, which is the same stack with a layer of HfO₂, less this stack's. The blank's layer has as many cations as this one. What HSE06 adds to the blank is taken from a blank with eight. No cell was tested for whether bonds still join the silica to the hafnia.", "check_against_measurements": "At this dose the method failed its check. With La, Al and Y, mean shifts from the blank were 0.165 V off, where predicting no shift gives 0.166, though the three came out in the measured order. From the stack with no layer, which wasn't the check's zero, they were 0.05 V off. The measured values were interpolated or scaled from other doses, and the other elements and quantities are unchecked at this one. Measured with Al alone, in other stacks: +40 mV for each 10¹⁴/cm² (Suarez-Segovia et al., IEEE Electron Device Letters), and +0.12 V for 0.56 nm of its oxide (Zheng et al., IEEE Transactions on Electron Devices, 2022).", "limits": "There is no silicon channel, gate metal or fixed charge, and the layer was put at the interface by hand. The potentials have no explicit long-range electrostatics. PET-MAD's energies favour large dipoles more than r²SCAN's do, so it probably exaggerates differences between layers. The slab's free faces can set its gap. The melt's height is fixed by an assumed volume for each oxide, which the added thickness mostly repeats.", "note": "This is one small glass. Its step scatters from glass to glass by 0.6 to 1.2 V, depending on the layer, so only the mean of many is a prediction. A state's shares are as the DFT code divides it among the atoms, and another division would give other shares.", "zero_of_the_shifts": "The blank only adds HfO₂ to HfO₂, which should shift nothing, yet its vacuum step lies 0.21 ± 0.05 V from that of the stack with no layer, for an unknown cause. So the zero of these shifts is unsure by about that much, and those from the blank were mostly more negative than the measured ones.", "threshold_shift_of_all_cells_V": {"mean": 0.254, "standard_error": 0.081, "cells": 128, "mean_from_the_stack_with_no_layer": 0.468}, "r2SCAN": {"vacuum_step_hafnia_less_silica_eV": -2.549, "slab_gap_eV": 3.564, "highest_filled_state_shares": {"Si": 0.03, "O": 0.95, "Hf": 0.0, "Al": 0.02}, "lowest_empty_state_shares": {"Si": 0.0, "O": 0.41, "Hf": 0.59, "Al": 0.0}, "threshold_shift_V": 0.591, "largest_force_left_eV_per_angstrom": 0.101, "dopants": {"Al": {"effective_coordination_number": 3.69, "oxygen_bond_angstrom": 1.774, "share_of_its_oxygens_on_Si": 0.69, "share_of_its_oxygens_on_Hf": 0.46}}, "Si_O_Si_bridges": 43, "oxygens_on_one_Si": 10, "O_O_bonds": 0}, "structure_from_the_learned_potentials": {"cell_angstrom": [10.5, 10.5, 27.0], "elements": "Si Si Si O Si O Si O O O O Si Si Si Si O O Si O Si Si O O Si O Si O O Si O O Si O Si O Si Si O Si Si Si O O O O O O O O Si O O O O Si O O O O O O O O O O O O O O O O O O Hf Hf O O O O O O O O O Hf O O O O O O O O Hf O O O Hf O Hf O O Hf O Hf Hf Hf O O O Hf O O Hf Hf O O Hf O O Hf Hf O O O Hf Hf O O Hf Hf O Hf O O O O Hf Hf O O Hf O O O O O O O O Al Al Al Al", "tags": "1011110001110111010111011010011010000100011100000101010010010000010101112111121121112221222121112212112211222222221122221121211112112121121212211111111111", "positions_angstrom": [[3.025, 7.367, 11.165], [4.583, 10.281, 6.025], [5.577, 6.126, 10.829], [10.175, 0.36, 11.87], [7.809, 9.218, 13.295], [8.203, 4.014, 10.016], [7.96, 3.932, 8.411], [3.571, 0.845, 5.267], [2.392, 4.998, 7.529], [3.47, 3.086, 13.418], [5.935, 7.004, 9.525], [8.333, 5.317, 10.991], [2.43, 1.911, 5.784], [5.094, 2.926, 13.396], [4.628, 3.232, 10.366], [3.029, 0.612, 9.698], [4.439, 0.126, 7.628], [2.423, 2.683, 12.233], [9.932, 1.533, 7.283], [10.185, 4.038, 13.134], [9.244, 10.085, 10.838], [4.529, 6.987, 11.705], [4.771, 2.489, 8.806], [3.192, 0.042, 11.192], [4.98, 4.775, 10.156], [3.667, 1.329, 8.43], [3.008, 6.652, 9.709], [2.744, 3.464, 5.356], [8.448, 7.494, 6.582], [8.486, 7.766, 13.603], [4.672, 0.039, 11.795], [3.612, 7.319, 6.312], [2.02, 6.966, 12.368], [7.721, 10.218, 5.844], [0.664, 5.128, 5.663], [2.115, 6.365, 8.361], [6.062, 6.389, 8.051], [2.299, 1.059, 12.127], [2.249, 4.91, 5.904], [8.604, 1.15, 8.137], [9.87, 1.815, 5.68], [3.059, 3.151, 10.796], [10.073, 8.826, 10.156], [8.782, 6.568, 10.098], [9.361, 3.34, 5.342], [0.924, 1.578, 5.215], [7.606, 2.42, 7.952], [9.434, 7.773, 7.86], [8.337, 8.736, 5.542], [9.894, 7.44, 9.343], [4.711, 6.505, 7.19], [5.461, 2.831, 11.77], [7.852, 10.403, 7.456], [7.934, 9.485, 11.655], [9.651, 4.77, 6.086], [9.295, 4.494, 7.658], [0.665, 6.472, 9.076], [6.132, 10.405, 5.498], [3.072, 6.178, 5.256], [9.3, 2.763, 13.466], [4.128, 8.732, 5.726], [7.008, 7.414, 7.276], [8.808, 6.131, 5.752], [6.715, 4.896, 8.04], [2.352, 7.602, 7.322], [6.245, 9.14, 13.91], [8.712, 0.802, 5.1], [2.664, 8.988, 11.138], [2.51, 1.845, 7.411], [8.868, 0.667, 9.651], [6.904, 5.717, 11.654], [1.084, 3.524, 12.496], [8.629, 1.525, 21.826], [3.133, 6.706, 17.722], [8.416, 10.276, 17.724], [7.237, 1.765, 17.5], [0.651, 1.112, 14.544], [8.598, 3.275, 19.872], [9.723, 5.102, 18.186], [9.701, 1.525, 18.253], [0.944, 8.511, 21.9], [4.542, 8.46, 18.172], [4.691, 3.197, 16.386], [1.638, 6.676, 16.326], [4.753, 5.013, 20.356], [8.632, 8.517, 21.836], [8.596, 10.264, 19.88], [4.392, 6.762, 16.113], [5.873, 3.266, 20.06], [3.383, 1.517, 21.838], [8.601, 6.775, 19.871], [4.556, 1.439, 18.212], [0.628, 6.769, 20.071], [3.166, 3.272, 17.714], [1.761, 3.376, 16.185], [7.217, 8.452, 17.956], [3.384, 8.508, 21.826], [7.342, 6.766, 21.452], [2.058, 1.324, 17.59], [10.009, 5.021, 20.358], [5.765, 4.138, 14.287], [6.953, 10.202, 16.3], [7.337, 3.27, 21.452], [3.349, 6.746, 19.878], [8.246, 6.713, 17.673], [3.28, 10.252, 17.838], [10.009, 8.516, 20.369], [3.343, 10.27, 19.882], [3.344, 3.257, 19.872], [3.382, 5.004, 21.832], [10.009, 1.518, 20.364], [0.942, 1.519, 21.895], [0.939, 5.019, 21.89], [7.34, 10.268, 21.46], [5.821, 8.484, 16.42], [9.583, 6.82, 16.113], [0.621, 3.268, 20.074], [2.093, 10.264, 21.47], [6.193, 8.514, 21.884], [0.622, 10.266, 20.086], [8.471, 3.271, 17.828], [5.608, 5.101, 16.116], [6.188, 5.017, 21.882], [8.53, 10.472, 14.009], [8.629, 5.025, 21.823], [0.555, 4.968, 16.537], [5.634, 1.337, 16.316], [2.002, 8.714, 17.7], [10.008, 10.235, 16.485], [2.092, 6.76, 21.463], [0.425, 8.41, 16.521], [0.587, 8.171, 14.419], [4.752, 1.518, 20.362], [4.433, 10.199, 16.2], [6.19, 1.523, 21.885], [9.7, 3.298, 16.284], [6.893, 6.794, 16.062], [4.76, 8.512, 20.36], [0.47, 1.674, 16.331], [5.868, 10.267, 20.076], [9.706, 8.386, 18.198], [2.093, 3.264, 21.461], [5.874, 6.763, 20.062], [4.5, 5.069, 18.098], [5.369, 1.433, 14.188], [1.99, 4.962, 18.075], [3.368, 9.274, 13.923], [7.196, 4.794, 17.44], [9.428, 5.076, 12.134], [10.45, 5.182, 14.357], [9.788, 6.887, 14.258], [9.783, 1.047, 13.42], [4.842, 10.138, 13.479], [2.05, 8.322, 13.462]]}, "structure_after_r2SCAN": {"cell_angstrom": [10.5, 10.5, 27.0], "elements": "Si Si Si O Si O Si O O O O Si Si Si Si O O Si O Si Si O O Si O Si O O Si O O Si O Si O Si Si O Si Si Si O O O O O O O O Si O O O O Si O O O O O O O O O O O O O O O O O O Hf Hf O O O O O O O O O Hf O O O O O O O O Hf O O O Hf O Hf O O Hf O Hf Hf Hf O O O Hf O O Hf Hf O O Hf O O Hf Hf O O O Hf Hf O O Hf Hf O Hf O O O O Hf Hf O O Hf O O O O O O O O Al Al Al Al", "tags": "1011110001110111010111011010011010000100011100000101010010010000010101112111121121112221222121112212112211222222221122221121211112112121121212211111111111", "positions_angstrom": [[3.054, 7.232, 11.135], [4.583, 10.281, 6.025], [5.624, 6.088, 10.846], [10.246, 0.257, 11.777], [7.884, 9.05, 13.167], [8.214, 4.001, 10.017], [7.96, 3.932, 8.411], [3.571, 0.845, 5.267], [2.392, 4.998, 7.529], [3.58, 2.937, 13.344], [5.959, 6.969, 9.543], [8.365, 5.298, 10.985], [2.43, 1.911, 5.784], [5.193, 2.669, 13.27], [4.667, 3.174, 10.339], [3.049, 0.516, 9.67], [4.439, 0.126, 7.628], [2.496, 2.56, 12.18], [9.932, 1.533, 7.283], [10.236, 3.878, 13.013], [9.282, 10.022, 10.753], [4.559, 6.945, 11.708], [4.771, 2.489, 8.806], [3.224, -0.082, 11.148], [5.022, 4.723, 10.233], [3.667, 1.329, 8.43], [3.076, 6.616, 9.656], [2.744, 3.464, 5.356], [8.448, 7.494, 6.582], [8.599, 7.615, 13.463], [4.716, -0.211, 11.693], [3.612, 7.319, 6.312], [2.035, 6.767, 12.283], [7.721, 10.218, 5.844], [0.664, 5.128, 5.663], [2.115, 6.365, 8.361], [6.062, 6.389, 8.051], [2.387, 0.943, 12.1], [2.249, 4.91, 5.904], [8.604, 1.15, 8.137], [9.87, 1.815, 5.68], [3.1, 3.075, 10.758], [10.15, 8.795, 10.096], [8.813, 6.555, 10.109], [9.361, 3.34, 5.342], [0.924, 1.578, 5.215], [7.606, 2.42, 7.952], [9.434, 7.773, 7.86], [8.337, 8.736, 5.542], [9.915, 7.408, 9.32], [4.711, 6.505, 7.19], [5.525, 2.612, 11.65], [7.852, 10.403, 7.456], [7.984, 9.366, 11.542], [9.651, 4.77, 6.086], [9.295, 4.494, 7.658], [0.685, 6.44, 9.095], [6.132, 10.405, 5.498], [3.072, 6.178, 5.256], [9.299, 2.629, 13.286], [4.128, 8.732, 5.726], [7.008, 7.414, 7.276], [8.808, 6.131, 5.752], [6.715, 4.896, 8.04], [2.352, 7.602, 7.322], [6.319, 8.892, 13.78], [8.712, 0.802, 5.1], [2.584, 8.871, 11.243], [2.51, 1.845, 7.411], [8.871, 0.652, 9.64], [6.954, 5.699, 11.678], [1.134, 3.365, 12.403], [8.843, 1.168, 21.601], [3.326, 6.387, 17.494], [8.629, 9.935, 17.512], [7.464, 1.429, 17.288], [0.706, 0.921, 14.342], [8.812, 2.918, 19.647], [9.937, 4.765, 17.968], [9.922, 1.196, 18.042], [1.158, 8.153, 21.674], [4.76, 8.118, 17.956], [4.899, 2.861, 16.204], [1.804, 6.357, 16.126], [4.967, 4.656, 20.131], [8.846, 8.16, 21.61], [8.81, 9.907, 19.655], [4.575, 6.424, 15.901], [6.087, 2.909, 19.834], [3.597, 1.16, 21.613], [8.815, 6.418, 19.645], [4.794, 1.076, 18.001], [0.842, 6.412, 19.845], [3.369, 2.934, 17.495], [1.958, 3.045, 15.99], [7.428, 8.115, 17.742], [3.598, 8.151, 21.601], [7.556, 6.409, 21.227], [2.298, 0.976, 17.359], [10.223, 4.664, 20.132], [5.96, 3.834, 14.126], [7.161, 9.866, 16.119], [7.551, 2.913, 21.227], [3.563, 6.389, 19.653], [8.441, 6.384, 17.462], [3.506, 9.903, 17.611], [10.223, 8.159, 20.144], [3.557, 9.913, 19.656], [3.558, 2.9, 19.647], [3.596, 4.647, 21.607], [10.223, 1.161, 20.139], [1.156, 1.162, 21.669], [1.153, 4.662, 21.665], [7.554, 9.911, 21.235], [6.031, 8.157, 16.189], [9.73, 6.573, 15.908], [0.835, 2.911, 19.848], [2.307, 9.907, 21.244], [6.407, 8.157, 21.659], [0.836, 9.909, 19.861], [8.672, 2.946, 17.609], [5.803, 4.787, 15.933], [6.402, 4.66, 21.656], [8.547, 10.339, 13.881], [8.843, 4.668, 21.598], [0.758, 4.637, 16.32], [5.855, 1.008, 16.122], [2.224, 8.379, 17.485], [10.214, 9.913, 16.282], [2.306, 6.403, 21.238], [0.622, 8.089, 16.32], [0.675, 7.976, 14.236], [4.966, 1.161, 20.137], [4.661, 9.874, 15.98], [6.404, 1.166, 21.66], [9.9, 2.967, 16.071], [7.083, 6.458, 15.858], [4.974, 8.155, 20.134], [0.665, 1.355, 16.16], [6.082, 9.91, 19.85], [9.921, 8.055, 18.004], [2.307, 2.907, 21.236], [6.088, 6.406, 19.836], [4.714, 4.735, 17.891], [5.451, 1.166, 14.019], [2.212, 4.633, 17.855], [3.384, 9.11, 13.861], [7.404, 4.461, 17.239], [9.49, 5.032, 12.114], [10.582, 4.957, 14.245], [9.904, 6.674, 14.047], [9.794, 0.92, 13.298], [4.888, 9.886, 13.378], [2.06, 8.278, 13.196]]}, "run_times": ["melt and quench of 2 cells with the learned potential PET-MAD, 64 runs (154 atoms): 1,910 to 7,190 s each on 4 vCPUs (AMD EPYC, Intel Xeon).", "r²SCAN relaxation, 128 runs (154 atoms): 103 to 840 s each on 16 vCPUs (AMD EPYC, Intel Xeon).", "HSE06 single point, 4 runs (154 atoms): 361 to 595 s each on 16 vCPUs (AMD EPYC)."]}